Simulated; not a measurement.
{"formula": "Rb2Y2US6", "space_group": "C2/m", "property": "Bader charges", "method": {"name": "r²SCAN+rVV10, with Bader's analysis of the density", "program": "our DFT code", "known_error": "In our tests on over 100 crystals, our DFT code's and VASP's mean charges of an element differed by 0.01 e in the median, and by about 0.3 e at most, in perchlorates, where our DFT code's match a calculation with all the electrons."}, "notes": ["A Bader charge is not an oxidation state: in a salt it's usually smaller, and in an alloy it also counts how the atoms share the space.", "Our own script averages the atoms' charges, and gives any maximum of the density on a bond between two like atoms of a non-metal or metalloid to those atoms.", "The values leave out spin–orbit coupling.", "The remaining notes are on the crystal's structure and ground state.", "A partly filled 5f shell has several states in r²SCAN, and a calculation can end in one that is up to 0.1 eV per atom above the lowest, with another gap and another ranking of the magnetic orders.", "The ground state's moments on uranium are the spins alone, without the orbital moments that spin–orbit coupling brings. The real moments on uranium, and their order, may be quite different, or they may vanish.", "r²SCAN puts the filled 5f levels of uranium too high and the empty ones too low, so the real gap may be much wider than r²SCAN's.", "With spin–orbit coupling a gap in r²SCAN+rVV10 is usually too narrow, so it needn't be nearer the real one than the gap without.", "r²SCAN+rVV10 can choose the wrong magnetic order, or give one to a crystal that really has none."], "caution": "The crystal's structure or ground state is in some doubt; see the notes after the results.", "values": {"mean_charges_e": {"Rb": 0.82, "Y": 2.03, "U": 2.14, "S": -1.31}, "mean_basin_volumes_Å3": {"Rb": 28.5, "Y": 14.5, "U": 19.6, "S": 34.0}}, "structure": {"cell": {"a": 6.949, "b": 12.067, "c": 8.085, "beta": 106.91}, "sites": [["Rb", "4g", 0, 0.1683, 0], ["Y", "4h", 0, 0.3335, 0.5], ["U", "2c", 0, 0, 0.5], ["S", "4i", 0.265, 0, 0.3114], ["S", "8j", 0.228, 0.166, 0.689]], "relaxed_in": "r²SCAN+rVV10", "starting_structure": "a calculated one from the Alexandria database"}, "ground_state": {"method": "r²SCAN+rVV10", "program": "our DFT code", "energy_above_hull_meV_per_atom": 7, "magnetic_order": "antiferromagnetic"}, "notes_on_the_results": {"notes": ["The basins leave out 5% of the cell, where the density is under 0.001 electrons per bohr³.", "The remaining notes are on the crystal's structure and ground state.", "In its magnetic order, a distortion strains the crystal by up to 0.3%, which is averaged out in the structure that is given."]}, "run_times": {"this_property": ["Our DFT code, r²SCAN+rVV10 single point with Bader charges (22 atoms, 72 k-points, spin-polarised): 18 min on 16 vCPUs (Intel Xeon)."]}}